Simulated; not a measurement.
{"film": "NiSi", "face": "NiSi(111)", "precursor": "Ni(tmeda)Cl2", "co_reactants": ["SiCl4", "H2"], "abbreviations": {"tmeda": "tetramethylethylenediamine, C6H16N2"}, "about": "A calculated cycle of thermal atomic layer deposition (ALD), in growth on one face of the film itself, so it says nothing of nucleation on another material. Its values are calculated, and use a measurement only where they say so. The precursor and the process may never have been tried, and volatility wasn't calculated. * marks an adsorbed species, (g) a gas and (s) a solid. Formulas show which atoms are joined, and no multiple bonds.", "caveat": "In rev-vdW-DF2's tests of this slab with Cl, CO and an adatom, a finer k-mesh than the energies' moved an energy of adsorption by up to 0.01 eV (0.8%), a wider cell (where the site was the same) by 0.009 eV (0.7%), and more held layers by 0.03 eV (2.3%), where the percentages are of those energies' mean size.", "series": ["Thermal ALD on NiSi(111) with SiCl4 and then H2, in which the metal's precursor changes", "Thermal ALD on NiSi(111) from Ni(tmeda)Cl2, in which the co-reactant changes", "Thermal ALD from Ni(tmeda)Cl2 and SiCl4 and then H2, in which the film or its face changes"], "conditions": "Ni(tmeda)Cl2 at 10 Pa for 2 s, then SiCl4 at 100 Pa for 10 s, then H2 at 100 Pa for 10 s, each followed by 5 s in vacuum.", "method": {"slab": "The slab was cut from the crystal at rev-vdW-DF2's lattice (a = 5.156, b = 3.364, c = 5.600 Å), and is 8.2 Å thick, with its lowest 57% of atoms held and Ni and Si outermost. In rev-vdW-DF2 it had the lowest surface energy, by only 1 to 3%, of 39 endings of 9 low-index faces that aren't polar, each in its smallest cell, at chemical potentials midway between those of the film's equilibria with its two neighbouring solids.", "dft": "Plane-wave PAW DFT in our DFT code. Each adsorbed fragment and each step was calculated alone on a slab about 11 to 14 Å wide. Learned potentials proposed poses and paths, and rev-vdW-DF2 gave the structures and the adsorbates' harmonic vibrations. r²SCAN+rVV10, optB88-vdW and RPBE are single points on those. optB88-vdW is close kin to rev-vdW-DF2, so their agreement shows little. RPBE has no dispersion, and can leave a molecule unbound on those structures, which acts as a false barrier to its landing, so its kinetics means little for bulky precursors.", "network": "The steps were listed by rule: the loss of each ligand, the scissions of small fragments, chosen transfers of H and of ligands, and the ways to volatile products. A step outside that list may be faster. A metal complex or silane that any of our cycles doses is taken only in the pose in which it lands, even where a step makes it on the face. Some have a form that is lower by 0.2 to about 2 eV, so such a step can be far too slow. A larger ligand breaks down only by the one or two routes that a rough search with the learned potential PET-MAD found easiest, and takes H in one order. That choice matters: for one Ru precursor, adding other cycles' carbon fragments cut the growth 7 to 600 times, and the precursor's own deposition thousands of times.", "rates": "Harmonic transition-state theory, on the adsorbates' own modes less a saddle's lowest, with those under 50 cm⁻¹ raised to that, and ideal gases with their full entropy. There's no tunnelling, and equivalent paths count once. Diffusion and a molecule's landing in its adsorbed state are assumed to have no barrier. An atom joins or leaves a solid, with no barrier, as a bare adatom. On a flat face a lone one usually lies well above the solid, so the last ligand may leave more easily at a real step or island. A metal atom can also do so with one of the face's O, as at a kink, and in a further run with one halogen. Either can give etching, which may or may not be real. Where DFT's layers of a compound film's own elements, or of Al or Zn, gather into islands, atoms also pass straight between those and the solids, which can speed etching as well as growth, though a step's values are a lone adatom's. Other atoms first have to leave theirs.", "simulation": "Our own mean-field rate equations, with 15 sites a nm² and nothing fitted to measurements, ran from the clean face for up to 100 cycles. Residues can go on building up for thousands, so even a growth that isn't marked as still changing may later fall, or stop. By-products never return, one with a metal, Si or B but no C or H leaves no faster than its vapour pressure in that functional allows (where it isn't also a reactant, and the calculated solids and 100 Pa of O2 can make it up; RPBE's is often many powers of ten above the others', and can give false etching), and the face keeps its structure. In a cycle, residues stay on top and block the face, and a solid that their chemical potentials favour is only noted. The precursor was also run by itself, on the steps that all its cycles on this face share, and once more with its metal's carbides, nitrides, oxides and phosphides free to grow and one atomic layer of the film within reach. Any carbon of its own can also become graphite, with no barrier, in a third such run, and in no other. In those three its own O, and its N except on a nitride, are crowded as its other fragments are. No other solid has a surface of its own, so the model can miss the growth of an oxide that ends a real window. The cycles ended sooner only where they repeated exactly, or were very slow to integrate. Any others are marked as still changing if their deposit varied by over 5% plus 0.005 atoms a nm² in the last 30, unless they swing. A swing's mean can depend on the time steps. The metal and each calculated compound of the film's two elements can grow, with no barrier to nucleation or to mixing, though a bare metal atom reaches a compound only through its pure solid, and one atomic layer of the earlier film can react in each cycle, or in the whole of a reactant's run by itself. Many windows rest on that depth. Si or B that nothing takes up stays adsorbed, so its dose limits itself by assumption. Bare foreign adatoms that are under 1e-20 a site name no solid, unless the face also holds islands of them, or bare carbon chains.", "crowding": "A fragment's binding weakens as in DFT's layers of it, or of one with the same two or more atoms other than H, and steeply beyond the densest, which a small cell can make too sharp for a large ligand. Any other, and NH3, is raised by the layer's spreading pressure times its van der Waals footprint, and if it's volatile by at most its binding. Any attraction in DFT's layers is left out, unless single atoms gather into islands. A gas with a calculated vapour pressure counts as volatile above 1e-4 Pa, a sharp switch that can itself start or stop the growth. Only this cycle's own layers lend their curves, so another cycle on this face may crowd the same fragment differently. A molecule that may lie on top of the layer takes almost no room, so one that evaporates slowly can pile up past a layer. A metal complex's saddle is raised as its reactants are, and any other by the mean of its two sides. There are no hydrogen bonds between unlike species, so NH3 and H2O are hindered too much. In 5678 of our rev-vdW-DF2 calculations of a fragment or a saddle in a layer of another, made after this rule was chosen, the mean rise was 0.52 eV, and 0.80 eV by this rule, whose mean error was 0.50 eV (77% of the rises' mean size). 40% of those layers were of O, CO, Cl or F, and 75% on pure metals. A full layer can jam, since a step's products need their whole size in it, which can give a false lack of growth. Growth can be very sensitive to those sizes: making one residue 7% smaller cut one cycle's a hundredfold, and giving fragments that differ only in H their own sizes, in place of one, moved some onsets by over 200 K, in several functionals alike. The model also assumes that H crowds only H, that bare metal atoms crowd only each other, that a co-reactant's own O, N, halogen, Si, B, Al or Zn species crowd only each other (but for O beside a halide or oxide precursor), and that all the rest crowd each other. In DFT's layers those groups do crowd each other. The assumption stands in for a real layer's defects and for reactions on top of it, so the groups' amounts can add up to more than a real face holds. One further run has a single group. Where a layer was calculated in two cells, and its lone fragment binds more strongly in the wider one than in the narrower, that gain is left out, as is any smaller repulsion."}, "checks_against_measurements": ["This model missed our pass mark against published processes (70% of each outcome right, and temperatures within 50 K, better than guessing their median and 75% in order). So did an earlier version, whose cases guided its changes. It ran at its own doses, on flat faces, and is fitted to no case, but wasn't built blind to any. Growth counted, self-limited or not, at any temperature that the paper tried, unless one foreign solid stayed favoured. The figures are rev-vdW-DF2's. Its new cases are too few for a pass. Of 6 processes that grew the metal, it grew it in 3, but all of those are just old cases with one more dose. In 6 that grew an oxide or a nitride, it grew no metal, but nothing else either. For 7 precursors, its temperatures of decomposition were a mean 219 K from the published ones (42% of the absolute temperature; +162 K with its sign), or 120 K (23%; +40 K) if their carbon can become graphite, against 85 K for guessing their median. Many of the published ones are only upper bounds, and one is disputed. On the old cases, which are no test of the changes, it grew the metal in 19 of the 24 that did (RPBE in 4, and rev-vdW-DF2 in 2 if every adsorbate crowds every other), and wrongly in 3 of the 11 that didn't. It was off by 78 K (16%; +58 K) in 18 lowest reported temperatures of growth, against 47 K for guessing, and by 267 K (50%; +255 K) in 8 of decomposition, or 126 K (24%; +37 K) with graphite, against 86 K. Temperatures outside 50 to 650 °C count as those ends, and without graphite 9 of the 15 precursors didn't decompose below 650 °C. Most of the processes that grew the metal burn the ligands of Ru, Rh or Ir, and none confirms the model's growth from a chloride, or of a silicide or an aluminide.", "Against the tabulated enthalpies of 26 whole reactions of 12 precursors (halides, carbonyls and RuO₄), for each molecule of precursor, the mean absolute error was 1.57 eV (47% of the mean size) in rev-vdW-DF2, 1.59 (47%) in r²SCAN+rVV10, 1.94 (57%) in optB88-vdW and 1.76 (52%) in RPBE. Every one was too far uphill in every method, so the methods' spread doesn't show this error. VASP repeated three of them in all but RPBE, and was a further 0.05 to 0.36 eV uphill (2% to 13% of the error). In rev-vdW-DF2, 93 differences between them of over 0.3 eV (5.1 on average) were 15% off, and 95% had the right sign. So rev-vdW-DF2 missed our pass mark (0.5 eV and 15%). For 3 that burn two precursors' ligands, the mean absolute error was 5.53 eV (8.9% of the mean size) in rev-vdW-DF2, 4.46 (7.1%) in r²SCAN+rVV10, 5.67 (9.1%) in optB88-vdW and 4.88 (7.8%) in RPBE. So rev-vdW-DF2 missed our pass mark (the same).", "Against 15 barriers of small molecules on Ru, Rh, Ir and NiAl, derived from measurements (three are those of functionals that match molecular beams, one of them RPBE), the mean absolute error was 0.41 eV (46% of the mean size) in rev-vdW-DF2, 0.50 (55%) in r²SCAN+rVV10, 0.35 (39%) in optB88-vdW and 0.16 (18%) in RPBE. On average rev-vdW-DF2 put the 7 from the gas 0.56 eV (77%) too low, the 5 splittings on the surface 0.29 eV (31%) too low and the 3 recombinations 0.28 eV (22%) too high. In rev-vdW-DF2, 29 differences between them of over 0.2 eV (0.87 on average) were 58% off, and 86% had the right sign. So rev-vdW-DF2 missed our pass mark (0.2 eV and 25%, with differences under 50% off and 85% right in sign). RPBE met it. Trends between faces are barely tested. No measured case had a halogen, a precursor or a large ligand, or was on Mo or a silicide.", "Against 9 binding energies of H, O and small molecules on Ru, Rh and Ir, derived from measurements, the mean absolute error was 0.33 eV (29% of the mean size) in rev-vdW-DF2, 0.49 (43%) in r²SCAN+rVV10, 0.33 (29%) in optB88-vdW and 0.29 (25%) in RPBE. In rev-vdW-DF2, all of them were too strong. RPBE's error is mostly that of NH₃ and two alkanes, which it binds too weakly or not at all. In rev-vdW-DF2, 7 differences between them of over 0.2 eV (0.61 on average) were 25% off, and 100% had the right sign. So rev-vdW-DF2 missed our pass mark (0.2 eV and 25%, with differences under 50% off and 85% right in sign). Trends between faces are barely tested. No measured case had a halogen, a precursor or a large ligand, or was on Mo or a compound."], "this_network": {"fragments": 77, "steps": {"with a saddle": 112, "with no saddle on their lowest proposed path": 2, "with an estimated top": 4, "dropped, since a fragment of theirs falls apart by itself": 1}, "layers": 18}, "how_steps_are_given": "Each functional's list is the reaction energy and the barrier (electronic, in eV), and log10 of the rate constant per second at 200, 300 and 400 °C. All are for the bare face, and count from reactants that lie apart, so crowding changes them. A rate is the constant times each reactant's coverage, and a landing's is for one site at its dose's pressure. The bonds and the prefactor are rev-vdW-DF2's, and the prefactor goes with the electronic barrier at 300 °C. The lists of fastest steps rank only scissions, chosen transfers and desorption, and not additions or most other reverse steps, which may be faster.", "cycle": {"simulation": "rev-vdW-DF2's at 225 °C", "outcome": "self-limited growth, off the film's composition", "its last cycle's balance for each Ni atom, to two figures, without traces but with side reactions, which an endless supply of gas can make huge": "0.017 Ni3Si(s) + Ni(tmeda)Cl2(g) + H2(g) → Ni(s) + tmeda(g) + 2 HCl(g)", "route": "One closed route along that cycle's net flows, for one unit of Ni. Others run beside it, so its net reaction needn't be the balance. On balance this route takes up no SiCl4.", "net": {"reaction": "Ni(tmeda)Cl2(g) + H2(g) → Ni(s) + tmeda(g) + 2 HCl(g)", "electronic energy, and free energy at 200, 300 and 400 °C with each gas at 1 bar, in eV": {"rev-vdW-DF2": [0.65, -0.35, -0.53, -0.72], "r²SCAN+rVV10": [1.41, 0.42, 0.23, 0.05], "optB88-vdW": [0.83, -0.16, -0.34, -0.53], "RPBE": [0.32, -0.67, -0.86, -1.04]}, "agreement": "The functionals disagree on the sign at 300 °C, where they differ by up to 1.09 eV, or 222% of its mean size.", "by_other_methods": {"about": "Enthalpy at 298 K, partly from measurement. The gases and the solid's free atoms are in each method, in Gaussians, with rev-vdW-DF2's vibrations. The atoms condense by their elements' measured enthalpies of sublimation (CRC Handbook, 2000), and a compound forms from its elements in rev-vdW-DF2. It has no spin–orbit coupling, whose lowering of a heavy atom would put deposition further downhill. No rate or simulation uses it. Against the tabulated enthalpies of 12 reductions of gaseous halides and oxides by H₂, the mean absolute error was 0.46 eV (20% of the mean size) in ωB97M-V, 0.55 (23%) in ωB97M(2) and 0.35 (15%) in CCSD(T). So ωB97M-V missed our pass mark (0.5 eV and 15%). On the 26 reactions by which the slabs' methods were checked, the mean absolute error was 0.72 eV (21% of the mean size) in ωB97M-V, 0.85 (25%) in ωB97M(2) and 0.32 (9.4%) in CCSD(T). On the 3 that burn ligands, the mean absolute error was 1.68 eV (2.7% of the mean size) in ωB97M-V, 1.68 (2.7%) in ωB97M(2) and 0.32 (2.1%) in CCSD(T) (on the 1 that gave a value). No scored case had Rh or Ir. The double hybrid ωB97M(2) can break down on Ni and Co complexes: it gives 4.0 eV for Ni(CO)4 → Ni + 4 CO, over twice CCSD(T)'s 1.9. No scored case had Co.", "enthalpy_at_25_°C_eV": {"CCSD(T)": 1.48, "ωB97M-V": 1.15, "ωB97M(2)": 1.45}}}, "doses": [{"dose": "Ni(tmeda)Cl2", "sum": "Ni(tmeda)Cl2(g) + 2 H* → Ni(s) + tmeda(g) + 2 HCl(g)", "steps": [{"step": "Ni(tmeda)Cl2(g) → Ni(tmeda)Cl2*", "rev-vdW-DF2": [-2.21, 0.0, 3.7, 3.7, 3.6], "r²SCAN+rVV10": [-2.18, 0.0, 3.7, 3.7, 3.6], "optB88-vdW": [-2.35, 0.0, 3.7, 3.7, 3.6], "RPBE": [-0.49, 0.0, 3.7, 3.6, 3.1]}, {"step": "Ni(tmeda)Cl2* → Ni(tmeda)Cl* + Cl*", "note": "In DFT further bonds parted beyond its top.", "rev-vdW-DF2": [-2.36, 0.11, 11.5, 11.6, 11.8], "r²SCAN+rVV10": [-2.27, 0.17, 10.8, 11.1, 11.3], "optB88-vdW": [-2.18, 0.11, 11.5, 11.7, 11.8], "RPBE": [-2.04, 0.06, 12.0, 12.1, 12.2], "bonds_at_the_saddle": "Ni–Cl 3.20 Å", "log10_prefactor": 12.6}, {"step": "Ni(tmeda)Cl* → Ni(tmeda)* + Cl*", "note": "Its lowest proposed path had no saddle. Any further barrier is the height of a pose on that path over the lowest one.", "rev-vdW-DF2": [-0.58, 0.23, 10.2, 10.6, 10.9], "r²SCAN+rVV10": [-0.58, 0.31, 9.3, 9.9, 10.3], "optB88-vdW": [-0.58, 0.22, 10.3, 10.7, 11.0], "RPBE": [-0.65, 0.24, 10.1, 10.5, 10.9], "log10_prefactor": 12.7}, {"step": "Ni(tmeda)* → Ni* + tmeda*", "rev-vdW-DF2": [0.44, 0.95, 4.9, 6.5, 7.7], "r²SCAN+rVV10": [0.54, 1.09, 3.4, 5.3, 6.6], "optB88-vdW": [0.93, 5.1, 6.7, 7.9], "RPBE": [0.5, 0.77, 6.8, 8.1, 9.0], "bonds_at_the_saddle": "Ni–N 3.76 Å", "log10_prefactor": 14.9}, {"step": "tmeda* → tmeda(g)", "rev-vdW-DF2": [1.73, 1.73, 2.2, 5.1, 7.2], "r²SCAN+rVV10": [1.97, 1.97, -0.4, 2.9, 5.3], "optB88-vdW": [1.78, 1.78, 1.6, 4.6, 6.7], "RPBE": [-0.08, 0.0, 13.0, 13.1, 13.1], "log10_prefactor": 20.3}, {"step": "Ni* → Ni(s)", "reaction_energy_eV": {"rev-vdW-DF2": 0.51, "r²SCAN+rVV10": 0.51, "optB88-vdW": 0.49, "RPBE": 0.59}}, {"step": "NiCl2* + H* → NiCl* + HCl*", "times": "2", "note": "Its top is the highest of several saddles.", "rev-vdW-DF2": [1.14, 1.18, 1.5, 3.6, 5.0], "r²SCAN+rVV10": [1.37, 1.37, -0.5, 1.9, 3.6], "optB88-vdW": [1.16, 1.21, 1.2, 3.3, 4.8], "RPBE": [0.94, 1.08, 2.6, 4.4, 5.8], "bonds_at_the_saddle": "Ni–Cl 2.37 Å, Cl–H 1.49 Å", "log10_prefactor": 14.0}, {"step": "NiCl* + Cl* → NiCl2*, with no saddle by assumption", "times": "2", "note": "Many starts of NiCl2* fell apart as they relaxed on the learned potential PET-MAD, so the simulation lets it split and rejoin with no saddle, beside any path that has one. DFT didn't test that.", "reaction_energy_eV": {"rev-vdW-DF2": 0.75, "r²SCAN+rVV10": 0.78, "optB88-vdW": 0.76, "RPBE": 0.87}}, {"step": "HCl* → HCl(g)", "times": "2", "rev-vdW-DF2": [0.28, 0.28, 11.5, 11.9, 12.1], "r²SCAN+rVV10": [0.29, 0.29, 11.3, 11.7, 12.0], "optB88-vdW": [0.31, 0.31, 11.2, 11.6, 11.9], "RPBE": [-0.04, 0.0, 13.0, 13.1, 13.1], "log10_prefactor": 14.3}]}, {"dose": "H2", "sum": "H2(g) → 2 H*", "steps": [{"step": "H2(g) → H2*", "rev-vdW-DF2": [-0.07, 0.0, 5.8, 5.7, 5.7], "r²SCAN+rVV10": [-0.06, 0.0, 5.8, 5.7, 5.7], "optB88-vdW": [-0.08, 0.0, 5.8, 5.7, 5.7], "RPBE": [0.02, 0.02, 5.8, 5.7, 5.7]}, {"step": "H2* → 2 H*", "rev-vdW-DF2": [-1.15, 0.18, 7.8, 8.0, 8.2], "r²SCAN+rVV10": [-1.43, 0.09, 8.8, 8.9, 8.9], "optB88-vdW": [-1.15, 0.25, 7.1, 7.5, 7.7], "RPBE": [-1.08, 0.28, 6.8, 7.2, 7.5], "bonds_at_the_saddle": "H–H 0.88 Å", "log10_prefactor": 9.6}]}]}, "competing_reactions": {"fastest_steps_of_each_reactant_and_ligand": {"Ni(tmeda)Cl2*": [{"step": "Ni(tmeda)Cl2* → Ni(tmeda)Cl* + Cl*", "values": "as above"}, {"step": "Ni(tmeda)Cl2* → NiCl2* + tmeda*", "note": "Its top isn't a converged saddle, but is held where a learned potential's was.", "rev-vdW-DF2": [-1.59, 0.33, 8.6, 9.2, 9.6], "r²SCAN+rVV10": [-1.36, 0.39, 7.9, 8.7, 9.2], "optB88-vdW": [-1.35, 0.34, 8.5, 9.1, 9.6], "RPBE": [-1.09, 0.39, 8.0, 8.7, 9.2], "log10_prefactor": 12.1}, {"step": "Ni(tmeda)Cl2* + SiCl3* → Ni(tmeda)Cl* + SiCl4*", "note": "Its top isn't a converged saddle, but is held where a learned potential's was.", "rev-vdW-DF2": [-0.82, 6.9, 7.7, 8.3], "r²SCAN+rVV10": [-0.6, 0.59, 5.4, 6.5, 7.2], "optB88-vdW": [-0.65, 0.5, 6.4, 7.3, 7.9], "RPBE": [-0.76, 0.85, 2.7, 4.2, 5.3], "log10_prefactor": 11.7}, {"step": "Ni(tmeda)Cl2* → Ni(tmeda)Cl2(g)", "rev-vdW-DF2": [2.21, 2.21, -5.9, -1.9, 0.8], "r²SCAN+rVV10": [2.18, 2.18, -5.5, -1.7, 1.0], "optB88-vdW": [2.35, 2.35, -7.4, -3.2, -0.3], "RPBE": [0.49, 0.49, 12.4, 13.1, 13.1], "log10_prefactor": 17.5}], "SiCl4*": [{"step": "SiCl4* → SiCl4(g)", "rev-vdW-DF2": [0.41, 0.41, 12.0, 12.5, 12.9], "r²SCAN+rVV10": [0.44, 0.44, 11.7, 12.3, 12.7], "optB88-vdW": [0.52, 0.52, 10.8, 11.5, 12.0], "RPBE": [-0.24, 0.0, 13.0, 13.1, 13.1], "log10_prefactor": 16.1}, {"step": "SiCl4* → SiCl3* + Cl*", "rev-vdW-DF2": [-1.53, 0.52, 6.9, 7.8, 8.5], "r²SCAN+rVV10": [-1.67, 0.6, 6.0, 7.1, 7.9], "optB88-vdW": [-1.53, 0.55, 6.6, 7.6, 8.3], "RPBE": [-1.28, 0.81, 3.9, 5.3, 6.4], "bonds_at_the_saddle": "Si–Cl 2.13 Å", "log10_prefactor": 12.4}], "H2*": [{"step": "H2* → H2(g)", "rev-vdW-DF2": [0.07, 0.07, 10.9, 10.9, 10.8], "r²SCAN+rVV10": [0.06, 0.06, 11.0, 11.0, 10.9], "optB88-vdW": [0.08, 0.08, 10.7, 10.7, 10.7], "RPBE": [-0.02, 0.0, 11.8, 11.6, 11.4], "log10_prefactor": 11.5}, {"step": "H2* → 2 H*", "values": "as above"}, {"step": "H2* + Cl* → HCl* + H*", "rev-vdW-DF2": [0.74, 1.21, -3.5, -1.4, 0.1], "r²SCAN+rVV10": [0.73, 1.2, -3.4, -1.3, 0.1], "optB88-vdW": [0.78, 1.28, -4.3, -2.0, -0.5], "RPBE": [0.74, 1.31, -4.6, -2.3, -0.7], "bonds_at_the_saddle": "H–H 0.96 Å, H–Cl 1.62 Å", "log10_prefactor": 9.2}], "tmeda*": [{"step": "tmeda* → tmeda(g)", "values": "as above"}, {"step": "tmeda* → CH3N(CH2)CH2CH2N(CH3)CH3* + H*", "rev-vdW-DF2": [-0.37, 1.48, 0.1, 2.6, 4.3], "r²SCAN+rVV10": [-0.5, 1.58, -0.9, 1.7, 3.6], "optB88-vdW": [-0.36, 1.47, 0.2, 2.6, 4.4], "RPBE": [-0.24, 1.22, 2.8, 4.8, 6.2], "bonds_at_the_saddle": "C–H 1.91 Å", "log10_prefactor": 15.6}]}, "the_precursor_alone": {"about": "One dose and purge of the precursor on the clean face at 400 °C, in rev-vdW-DF2's simulation.", "gases_given_off_less_taken_up_per_nm2": {"Ni(tmeda)Cl2(g)": -9.5, "tmeda(g)": 9.5, "SiCl4(g)": 2.7, "SiCl2(g)": 0.98, "HCl(g)": 0.12, "CH3N(CH3)CH2CH2NCH2(g)": 0.032}, "left_on_each_nm2": {"NiCl*": 4.0, "Ni*": 3.7, "NiCl2*": 0.43, "SiCl3*": 0.31, "Cl*": 0.18}, "one_of_its_routes": "1/5 NiSi(s) + Ni(tmeda)Cl2(g) → 6/5 NiCl* + tmeda(g) + 1/5 SiCl4(g)", "steps": [{"step": "Ni(tmeda)Cl2(g) → Ni(tmeda)Cl2*", "values": "as above"}, {"step": "Ni(tmeda)Cl2* → Ni(tmeda)Cl* + Cl*", "values": "as above"}, {"step": "Ni(tmeda)Cl* → NiCl* + tmeda*", "rev-vdW-DF2": [0.03, 0.74, 6.4, 7.7, 8.6], "r²SCAN+rVV10": [0.12, 0.94, 4.3, 5.9, 7.1], "optB88-vdW": [0.06, 0.7, 6.8, 8.1, 8.9], "RPBE": [0.07, 0.49, 9.1, 9.9, 10.5], "bonds_at_the_saddle": "Ni–N 3.28 Å", "log10_prefactor": 14.2}, {"step": "tmeda* → tmeda(g)", "values": "as above"}, {"step": "31/19 NiSi(s) → 1/19 Ni31Si12(s) + Si*", "times": "0.1226", "reaction_energy_eV": {"rev-vdW-DF2": 0.06, "r²SCAN+rVV10": -0.1, "optB88-vdW": 0.1, "RPBE": 0.0}}, {"step": "0.02 Ni31Si12(s) + Si* → 0.62 NiSi2(s)", "times": "0.3226", "reaction_energy_eV": {"rev-vdW-DF2": 0.27, "r²SCAN+rVV10": 0.35, "optB88-vdW": 0.23, "RPBE": 0.29}}, {"step": "1/2 NiSi2(s) → 1/2 Ni(s) + Si*", "times": "2/5", "reaction_energy_eV": {"rev-vdW-DF2": 0.02, "r²SCAN+rVV10": -0.07, "optB88-vdW": 0.04, "RPBE": 0.0}}, {"step": "Ni(s) → Ni*", "times": "1/5", "reaction_energy_eV": {"rev-vdW-DF2": -0.51, "r²SCAN+rVV10": -0.51, "optB88-vdW": -0.49, "RPBE": -0.59}}, {"step": "Ni* + Cl* → NiCl*", "times": "1/5", "rev-vdW-DF2": [0.16, 0.87, 3.3, 4.9, 6.0], "r²SCAN+rVV10": [0.16, 1.0, 2.0, 3.8, 5.1], "optB88-vdW": [0.19, 0.81, 4.0, 5.5, 6.5], "RPBE": [0.22, 0.79, 4.1, 5.6, 6.6], "bonds_at_the_saddle": "Ni–Cl 3.47 Å", "log10_prefactor": 12.6}, {"step": "Cl* + Si* → SiCl*", "times": "1/5", "rev-vdW-DF2": [0.37, 1.02, 1.4, 3.3, 4.6], "r²SCAN+rVV10": [0.43, 1.06, 1.0, 3.0, 4.3], "optB88-vdW": [0.37, 1.09, 0.7, 2.7, 4.1], "RPBE": [0.32, 1.08, 0.8, 2.8, 4.2], "bonds_at_the_saddle": "Si–Cl 2.78 Å", "log10_prefactor": 12.3}, {"step": "SiCl* + Cl* → SiCl2*", "times": "1/5", "rev-vdW-DF2": [0.84, 1.19, -0.3, 1.9, 3.4], "r²SCAN+rVV10": [1.06, 1.4, -2.5, 0.1, 1.9], "optB88-vdW": [0.74, 1.2, -0.4, 1.8, 3.4], "RPBE": [0.78, 1.32, -1.7, 0.7, 2.4], "bonds_at_the_saddle": "Cl–Si 2.42 Å", "log10_prefactor": 12.3}, {"step": "SiCl2* + Cl* → SiCl3*", "times": "1/5", "rev-vdW-DF2": [0.62, 0.77, 4.4, 5.8, 6.8], "r²SCAN+rVV10": [0.7, 0.87, 3.4, 5.0, 6.1], "optB88-vdW": [0.57, 0.78, 4.3, 5.7, 6.7], "RPBE": [0.58, 0.89, 3.2, 4.8, 6.0], "bonds_at_the_saddle": "Si–Cl 2.98 Å", "log10_prefactor": 12.6}, {"step": "SiCl3* + Cl* → SiCl4*", "times": "1/5", "rev-vdW-DF2": [1.53, 2.05, -9.3, -5.5, -2.8], "r²SCAN+rVV10": [1.67, 2.28, -11.7, -7.5, -4.5], "optB88-vdW": [1.53, 2.07, -9.5, -5.7, -3.0], "RPBE": [1.28, 2.09, -9.7, -5.8, -3.1], "bonds_at_the_saddle": "Si–Cl 2.13 Å", "log10_prefactor": 12.5}, {"step": "SiCl4* → SiCl4(g)", "times": "1/5", "values": "as above"}]}, "by_thermodynamics": {"about": "Each reactant's most favourable overall reaction by itself or with the film, whatever its rate, among the calculated solids and this network's gases, by rev-vdW-DF2's free energy at 300 °C.", "Ni(tmeda)Cl2": {"reaction": "17 NiSi(s) + Ni(tmeda)Cl2(g) → 9 Ni2Si(s) + 1/2 Si3N4(s) + 6 SiC(s) + 1/2 SiCl4(g) + 8 H2(g)", "electronic energy, and free energy at 200, 300 and 400 °C with each gas at 1 bar, in eV": {"rev-vdW-DF2": [-3.91, -9.86, -10.74, -11.61], "r²SCAN+rVV10": [-4.2, -10.15, -11.03, -11.9], "optB88-vdW": [-4.58, -10.54, -11.42, -12.29], "RPBE": [-2.18, -8.14, -9.02, -9.89]}, "agreement": "The functionals agree on the sign at 300 °C, where they differ by up to 2.40 eV, or 23% of its mean size."}, "SiCl4": "none", "H2": "none"}, "decomposition_in_the_gas": {"method": "Single points in Gaussian bases in our DFT code, on PBE0-D3(BJ) structures, for the single steps that a search with the learned potential OrbMol-v2 found likeliest. Saddles have transition-state theory's rates, and bonds that break without one a ceiling, from rejoining at every collision. The rates are for 10 Pa of the vapour in 100 Pa of N2, and are forward ones alone, so less is lost where the products rejoin. Surfaces, chains and routes of several steps aren't counted, and can be far faster. Against 5 measured rates of silanes' and aluminium alkyls' eliminations at high pressure, the rates were off by a mean factor of 18.1 in ωB97M-V, 19.8 in PBE0-D3(BJ) and 86.0 in r²SCAN-D4. As free-energy barriers, in ωB97M-V, 8 differences between them of over 0.2 eV (0.68 on average) were 29% off, and 100% had the right sign. So ωB97M-V missed our pass mark (tenfold, with differences under 50% off and 85% right in sign). No transition metal's rate was checked, nor the slowing at low pressure. These rates aren't in the simulation.", "Ni(tmeda)Cl2": {"fastest_at_400_°C": "Ni(tmeda)Cl2 → NiCl2 + tmeda", "doubts": ["Some of these results are doubtful; see the notes after them."], "log10 of a ceiling on the calculated channels' forward rate per second at 200, 300 and 400 °C": {"ωB97M-V": [-6.5, -2.2, 0.9], "PBE0-D3(BJ)": [-5.7, -1.5, 1.4], "r²SCAN-D4": [-5.7, -1.4, 1.5], "ωB97M(2)": [-7.6, -3.0, 0.1], "CCSD(T)": [-9.4, -4.5, -1.1]}, "notes_on_the_results": {"doubts": ["ωB97M-V's energy of Ni(tmeda)Cl2 → NiCl2 + tmeda is 26 kJ/mol below CCSD(T)'s 269 (both electronic), so the main value is unsure."]}}, "SiCl4": {"fastest_at_400_°C": "SiCl4 → SiCl3 + Cl", "log10 of a ceiling on the calculated channels' forward rate per second at 200, 300 and 400 °C": {"ωB97M-V": [-33.7, -25.2, -19.3], "PBE0-D3(BJ)": [-31.8, -23.6, -18.0], "r²SCAN-D4": [-31.6, -23.5, -17.9], "ωB97M(2)": [-33.3, -24.9, -19.1], "CCSD(T)": [-32.7, -24.4, -18.6]}}, "H2": {"fastest_at_400_°C": "H2 → 2 H", "log10 of a ceiling on the calculated channels' forward rate per second at 200, 300 and 400 °C": {"ωB97M-V": [-39.8, -31.6, -25.8], "PBE0-D3(BJ)": [-38.0, -30.1, -24.5], "r²SCAN-D4": [-39.4, -31.3, -25.6], "ωB97M(2)": [-39.8, -31.6, -25.8], "CCSD(T)": [-40.2, -31.9, -26.1]}}}}, "simulated_growth": {"about": "Simulated every 25 °C. Growth is the metal's atoms a nm² in the last cycle, and counts from 0.15. It's unlimited, as in chemical vapour deposition, if it's over 30 or if a dose of the precursor by itself still deposits over a quarter as much after 200 to 1,900 s of it, on the shared steps, which lack any traps or routes that this cycle's add. That deposit may then still be changing, by tenfold or more. What one reactant deposits otherwise is named at about that share, and etching is a net loss of the metal. Such rates assume an endless supply of gas. Self-limited growth needn't be saturated, since the cycle may clear the residues that stop a reactant by itself. A window is where growth is self-limited, the metal's share of the deposit is within 9 at.% of the film's, the precursor doesn't go on depositing with its residues, and no foreign solid is named. One is named only if it's favoured at the end of every dose (in unlimited growth, of the precursor's), among the elements and the incomplete set of compounds, nearly all binary, that were calculated. The face also has to hold over one atom a nm² of each of its foreign elements, even if only in whole ligands, so a solid may be favoured within a window too. Of several, the one that gains most for each of its atoms is named, though another may be more stable. Wherever growth passed those tests as self-limited, up to five cycles were also run with the precursor's dose 100 times as long, and likewise with that of any co-reactant with Al or Zn. The precursor's part of a deposit is its metal, and that co-reactant's is all the rest. Unless that part was then under 4.5 atoms a nm², or under 7.5 times the usual growth, whole runs followed with the dose 10 and 100 times as long, and one that swings gives its mean. A rise from one length to the next is steep if each usual dose's length adds over 0.15 atoms a nm², and over a quarter of the usual growth. Growth doesn't count as self-limited where that part passes 45 atoms a nm² (80 for the precursor on a metal, with a co-reactant of Si or B, or with one of Al or Zn where the precursor alone deposits under 0.15) with or after a steep rise, even if it then levels off. Where the hundredfold dose gave under 45, but over 13.5 and over 22.5 times the usual growth, a dose 1,000 times as long was run too, which counts only if its own rise is steep. All those runs start from the clean face, which a longer dose can poison sooner, so a rise can be missed. The amounts are given up to 400 °C, and not for the further runs. All four functionals put every checked deposition from a halide, a carbonyl or RuO4 too far uphill, by about half of its enthalpy's mean size, so a lack of growth, or etching, may be false even where they agree.", "doubt": "Any metal from the precursor by itself grows at this compound face's rates, though it would soon cover the face, so such growth may be false. The precursor's carbon has no sink in the model's main runs, so any that stays shuts the face, and limits the growth by assumption. A lack of deposition by the precursor alone, or a window's upper end, is therefore no sign that it's stable. In the other limit, if its carbon can also become graphite with no barrier, which may be too easy, the precursor alone first goes on depositing at 650 °C in rev-vdW-DF2. Only bare C atoms and chains become graphite, so any other fragments can jam the face, and delay that by over 100 K. Each functional takes free Ni(tmeda)Cl2 at its own lowest spin, with 0 unpaired electrons in rev-vdW-DF2, but 2 in r²SCAN+rVV10 and 2 in RPBE. On the face they all began from rev-vdW-DF2's spin, so one that favours another may bind it too weakly, by up to several tenths of an eV.", "rev-vdW-DF2": {"outcomes": {"50 to 175 °C": "no growth of NiSi", "200 to 225 °C": "self-limited growth, off the film's composition", "250 to 375 °C": "no growth of NiSi", "400 to 625 °C": "self-limited growth, off the film's composition", "650 °C": "no growth of NiSi; the precursor by itself deposits more if its residues can form Ni3C (which is unstable to its elements at 300 °C, and so stands for an impure film)"}, "°C": [100, 150, 200, 250, 300, 350, 400], "Ni in a cycle": [0.013, 0.099, 0.16, 0.14, 0.11, 0.14, 0.17], "Si in a cycle": [0, 0.012, 0, 0, 0, 0, 0.0099], "Ni from the precursor alone, with no sink for its carbon": [0, 0, 0, -0.015, 0, -0.0095, 0], "Ni from the precursor alone, if its residues can form solids, and its carbon graphite, with no barrier": [0, 0, 0, -0.015, 0, -0.0094, 0], "still_changing_in_the_last_cycle": "125 °C", "earlier_cycles_that_did_grow_where_the_last_doesn't,_if_ten_or_more": {"125 °C": 10, "150 °C": 18, "175 °C": 13, "375 °C": 68}, "C left in broken ligands by its first dose": [0, 0, 0, 0, 0, 0.014, 0.028], "at_175_°C_where_the_cycles_give_no_growth": {"left_on_each_nm2": {"Ni*": 7.8, "NiCl*": 4.7, "H*": 2.3}, "most_limiting_step": "NiCl2* + H* → NiCl* + HCl*, in the dose and purge of Ni(tmeda)Cl2. Its barrier on the bare face is 1.18 eV. Made ten times faster both ways, it raises the growth a few cycles later from 0.073 to 0.17, the most of 7 tried that pile up no residue. Over the last 20 of 200 more cycles the mean growth is 0.17 with that haste, and 0.073 without."}}, "r²SCAN+rVV10": {"outcomes": {"50 to 475 °C": "no growth of NiSi", "500 to 650 °C": "self-limited growth, off the film's composition"}, "°C": [100, 150, 200, 250, 300, 350, 400], "Ni in a cycle": [0, 0.0081, 0.053, 0, 0.057, 0.059, 0.021], "Si in a cycle": [0, 0, 0, 0, 0, 0, 0], "Ni from the precursor alone, with no sink for its carbon": [0, 0, 0, 0, 0, 0, 0], "Ni from the precursor alone, if its residues can form solids, and its carbon graphite, with no barrier": [0, 0, 0, 0, 0, 0, 0], "still_changing_in_the_last_cycle": "200 and 300 to 375 °C", "earlier_cycles_that_did_grow_where_the_last_doesn't,_if_ten_or_more": {"225 °C": 27, "250 °C": 19, "275 °C": 16, "300 °C": 14, "325 °C": 13, "350 °C": 12, "375 °C": 11, "400 °C": 10}, "C left in broken ligands by its first dose": [0, 0, 0, 0, 0, 0, 0.015], "at_400_°C_where_the_cycles_give_no_growth": {"left_on_each_nm2": {"Ni*": 7.6, "NiCl*": 4.7}, "most_limiting_step": "SiCl4* → SiCl3* + Cl*, in the dose and purge of SiCl4. Its barrier on the bare face is 0.60 eV. Made ten times faster both ways, it raises the growth a few cycles later from 0.044 to 0.094, the most of 9 tried that pile up no residue. Over the last 20 of 200 more cycles the mean growth is 0.12 with that haste, and 0.038 without."}}, "optB88-vdW": {"outcomes": {"50 to 175 °C": "no growth of NiSi", "200 to 375 °C": "self-limited growth, off the film's composition", "400 to 425 °C": "no growth of NiSi", "450 to 575 °C": "self-limited growth, off the film's composition", "600 to 650 °C": "etching; the precursor by itself deposits more if its residues can form Ni3C (which is unstable to its elements at 300 °C, and so stands for an impure film)"}, "°C": [100, 150, 200, 250, 300, 350, 400], "Ni in a cycle": [0, 0.059, 0.19, 0.31, 0.16, 0.17, 0.14], "Si in a cycle": [0, 0, 0, 0, 0.0057, 0.016, 0.022], "Ni from the precursor alone, with no sink for its carbon": [0, 0, 0, -0.024, -0.0092, 0, 0.022], "Ni from the precursor alone, if its residues can form solids, and its carbon graphite, with no barrier": [0, 0, 0, -0.024, -0.0092, 0, 0.022], "earlier_cycles_that_did_grow_where_the_last_doesn't,_if_ten_or_more": {"125 °C": 13, "400 °C": 10}, "C left in broken ligands by its first dose": [0, 0, 0, 0, 0.0093, 0.03, 0.059], "at_175_°C_where_the_cycles_give_no_growth": {"left_on_each_nm2": {"Ni*": 7.0, "NiCl*": 4.7, "H*": 2.5, "SiCl3*": 2.0}, "most_limiting_step": "None was confirmed. Making NiCl2* + H* → NiCl* + HCl* ten times faster both ways raises the growth a few cycles later from 0.14 to 0.33, the most of 9 tried that pile up no residue, but that gain fades. Over the last 20 of 200 more cycles the mean growth is 0.13 with that haste, and 0.11 without. No other step was followed so long."}}, "RPBE": {"outcomes": {"50 to 425 °C": "no growth of NiSi", "450 to 650 °C": "self-limited growth, off the film's composition"}, "°C": [100, 150, 200, 250, 300, 350, 400], "Ni in a cycle": [0, 0, 0.0053, 0.008, 0, 0, 0.04], "Si in a cycle": [0, 0, 0, 0, 0, 0, 0], "Ni from the precursor alone, with no sink for its carbon": [0, 0, 0, 0, 0, -0.006, 0], "Ni from the precursor alone, if its residues can form solids, and its carbon graphite, with no barrier": [0, 0, 0, 0, 0, -0.0059, 0], "earlier_cycles_that_did_grow_where_the_last_doesn't,_if_ten_or_more": {"75 °C": 10}, "C left in broken ligands by its first dose": [0, 0, 0.006, 0, 0.0068, 0.013, 0.023], "at_400_°C_where_the_cycles_give_no_growth": {"left_on_each_nm2": {"Ni*": 7.8, "NiCl*": 4.6}, "most_limiting_step": "NiCl* + H* → Ni* + HCl*, in the dose and purge of H2. Its barrier on the bare face is 2.14 eV. Made ten times faster both ways, it raises the growth a few cycles later from 0.04 to 0.17, the most of 16 tried that pile up no residue. Over the last 20 of 200 more cycles the mean growth is 0.17 with that haste, and 0.04 without. It makes a bare adatom, which real growth may not need."}}, "rev-vdW-DF2, if every adsorbate crowds every other": {"50 to 500 °C": "no growth of NiSi", "525 to 600 °C": "self-limited growth, off the film's composition", "625 to 650 °C": "self-limited growth, off the film's composition; the precursor by itself deposits more if its residues can form Ni3C (which is unstable to its elements at 300 °C, and so stands for an impure film)"}, "rev-vdW-DF2, if a metal atom can join or leave the film with one halogen, as at a kink": {"50 to 175 °C": "no growth of NiSi", "200 to 225 °C": "self-limited growth, off the film's composition", "250 to 375 °C": "no growth of NiSi", "400 to 625 °C": "self-limited growth, off the film's composition", "650 °C": "no growth of NiSi; the precursor by itself deposits more if its residues can form Ni3C (which is unstable to its elements at 300 °C, and so stands for an impure film)"}}, "one_simulated_cycle": {"about": "Cycle 100 of rev-vdW-DF2's simulation at 225 °C, on each nm². Only the largest amounts are given.", "doses": [{"dose": "Ni(tmeda)Cl2", "gases_given_off_less_taken_up": {"HCl(g)": 0.39, "Ni(tmeda)Cl2(g)": -0.2, "tmeda(g)": 0.2, "H2(g)": 0.042}, "left_after_its_purge": {"Ni*": 7.8, "NiCl*": 4.7, "H*": 0.087}, "change_in_solids": {"Ni(s)": 0.2}}, {"dose": "SiCl4", "gases_given_off_less_taken_up": {"H2(g)": 0.011, "HCl(g)": 0.0058}, "left_after_its_purge": {"Ni*": 7.8, "NiCl*": 4.7, "H*": 0.06}, "change_in_solids": {}}, {"dose": "H2", "gases_given_off_less_taken_up": {"H2(g)": -0.25, "HCl(g)": 0.0064}, "left_after_its_purge": {"Ni*": 7.8, "NiCl*": 4.7, "H*": 0.56}, "change_in_solids": {}}]}, "simulated_window_up_to_400_°C": {"rev-vdW-DF2": "none", "r²SCAN+rVV10": "none", "optB88-vdW": "none", "RPBE": "none", "agreement": "No functional has one.", "rev-vdW-DF2, if every adsorbate crowds every other": "none", "rev-vdW-DF2, if a metal atom can join or leave the film with one halogen, as at a kink": "none", "self-limited growth, without the window's other conditions": {"rev-vdW-DF2": "200 to 225 and 400 °C", "r²SCAN+rVV10": "none", "optB88-vdW": "200 to 375 °C", "RPBE": "none"}}}